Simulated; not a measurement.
{"step": "Sc(Me-amd)Cp2* + H* → ScCp2* + HMe-amd*", "abbreviations": {"HMe-amd": "N,N'-dimethylacetamidine, C4H10N2", "Me-amd": "N,N'-dimethylacetamidinate, C4H9N2", "Cp": "cyclopentadienyl, C5H5"}, "face": "Al₃Sc(111)", "about": "Part of a network of reactions for the thermal atomic layer deposition of Al3Sc on itself. The slab was cut from the crystal at rev-vdW-DF2's lattice (a = 4.094 Å), and is 7.3 Å thick, with its lowest 50% of atoms held and Al and Sc outermost. In rev-vdW-DF2 it had the lowest surface energy of 9 endings of 5 low-index faces that aren't polar, each in its smallest cell, at chemical potentials midway between those of the film's equilibria with its two neighbouring solids. In rev-vdW-DF2's tests of this slab with Cl, CO and an adatom, a finer k-mesh than the energies' moved an energy of adsorption by up to 0.03 eV (2.3%), a wider cell (where the site was the same) by 0.04 eV (2.8%), and more held layers by 0.11 eV (7.6%), where the percentages are of those energies' mean size.", "method": "Plane-wave PAW DFT in our DFT code. rev-vdW-DF2 made the structures and vibrations, from starts that learned potentials proposed, and r²SCAN+rVV10, optB88-vdW and RPBE are single points on those structures. optB88-vdW is close kin to rev-vdW-DF2, so their agreement shows little, and RPBE has no dispersion, so it binds large fragments too weakly. A star marks what is adsorbed. Each fragment is alone in its cell on a clean face, where a film that grows is crowded and rough. Energies are electronic, with no zero-point energy unless they say so. The slab is Al84Sc28, with its lowest 56 atoms held, in a cell of 2.03 nm² by 27.5 Å, with a dipole correction. Its k-mesh is 2×2 shifted for structures and 2×2 shifted for energies, which are extrapolated from a Gaussian smearing of 0.2 eV. Each energy had a search for lower electronic states. rev-vdW-DF2's also tested for a magnet, and the other methods have spin only where it found one. Wavenumbers are with the slab held still, so by the reduced mass the stretch of a bond to one of its atoms is too low, by up to about half where that atom is much the lighter. Reactants and products are each at their lowest found, and apart, from runs that aren't among those timed here. For a metal complex that any cycle doses, a whole silane, H2, O2, O3 and N2O, that is only among the forms in which it lands from the gas. Atoms count as bonded within 1.22 times the sum of their covalent radii plus 0.1 Å, and hollows of different stacking aren't told apart.", "search": "The learned potential PET-MAD began 64 scans, and refined the lowest. Another learned potential climbed from 32 copies of the lowest tops. DFT tried 3 of the lowest paths, and a lower one may exist. Moves between sites and conformers are taken to be faster than the step. One calculator jumped between all these structures, which is the likely cause of any warning on its trajectory's energy.", "known_errors": ["Against 15 barriers of small molecules on Ru, Rh, Ir and NiAl, derived from measurements (three are those of functionals that match molecular beams, one of them RPBE), the mean absolute error was 0.41 eV (46% of the mean size) in rev-vdW-DF2, 0.50 (55%) in r²SCAN+rVV10, 0.35 (39%) in optB88-vdW and 0.16 (18%) in RPBE. On average rev-vdW-DF2 put the 7 from the gas 0.56 eV (77%) too low, the 5 splittings on the surface 0.29 eV (31%) too low and the 3 recombinations 0.28 eV (22%) too high. In rev-vdW-DF2, 29 differences between them of over 0.2 eV (0.87 on average) were 58% off, and 86% had the right sign. So rev-vdW-DF2 missed our pass mark (0.2 eV and 25%, with differences under 50% off and 85% right in sign). RPBE met it. Trends between faces are barely tested. No measured case had a halogen, a precursor or a large ligand, or was on Mo or a silicide.", "In all 26 whole reactions that were checked against tabulated enthalpies (of metal halides, carbonyls and RuO₄), all four methods put the way from the gaseous precursor to the film too far uphill, by a mean 1.6 to 1.9 eV a molecule (47% to 57% of the mean size). Their spread doesn't show this error, and how it's shared among the steps is unknown.", "A random 162 steps were searched again on PET-MAD alone, about three times as hard and from another seed. In rev-vdW-DF2 its top was over 0.1 eV lower (about 14% of a typical barrier) in 24, and that much higher in 11. Only 10 of the lower ones were converged saddles that lead to the products, and those were at most 0.5 eV lower.", "As a test of the program alone, VASP made r²SCAN+rVV10 single points on the same structures for 1099 steps of smaller fragments without spin. Its barriers differed from our DFT code's by a mean 0.004 eV (0.6% of their mean size), and by at most 0.03."], "outcome": "On the lowest proposed path DFT couldn't converge this step's saddle, so the barrier is only an estimate, which may be too high or too low. The top is no stationary point: DFT relaxed it with its reacting coordinates held where PET-MAD's path was highest, and with springs on any other bond within the adsorbate that was about to part. Its distances from the slab were held too, as a first relaxation slid away from that point or was otherwise unsound. ", "reaction_energy_eV": {"rev-vdW-DF2": 0.05, "r²SCAN+rVV10": 0.06, "optB88-vdW": 0.16, "RPBE": 0.93, "range": "0.88 eV, 293% of their mean size (0.11 eV without RPBE)", "signs": "agree"}, "in_rev-vdW-DF2": {"apart": {"Sc(Me-amd)Cp2*": "C to 1 Sc (×5)", "H*": "H to 2 Al and 1 Sc", "ScCp2*": "Sc to 3 Al and 1 Sc; C to 1 Sc (×5)", "HMe-amd*": "N to 1 Al and 1 Sc; C to 1 Al and 1 Sc; N to 1 Sc"}, "at_the_top": {"bonds_to_the_slab_Å": {"N12–Al(s)": [2.11], "C17–Sc(s)": [2.71]}, "own_bonds_Å": {"C2–N6": 1.46, "N6–C7": 1.34, "C7–C8": 1.5, "C7–N12": 1.33, "N12–C13": 1.47, "Sc1–C17": 2.37, "Sc1–C19": 2.4, "C17–C19": 1.44, "Sc1–C21": 2.44, "C19–C21": 1.42, "Sc1–C23": 2.45, "C21–C23": 1.42, "Sc1–C25": 2.41, "C17–C25": 1.44, "C23–C25": 1.42, "Sc1–C27": 2.44, "Sc1–C29": 2.44, "C27–C29": 1.42, "Sc1–C31": 2.42, "C29–C31": 1.42, "Sc1–C33": 2.4, "C31–C33": 1.43, "Sc1–C35": 2.42, "C27–C35": 1.42, "C33–C35": 1.43}, "bader_charge_e": -0.19, "bader_charges_e": {"Sc1": 1.53, "C2": 0.34, "N6": -1.16, "C7": 1.03, "C8": 0.01, "N12": -1.32, "C13": 0.29, "C17": -0.32, "C19": -0.18, "C21": -0.16, "C23": -0.17, "C25": -0.21, "C27": -0.14, "C29": -0.14, "C31": -0.18, "C33": -0.2, "C35": -0.18}, "work_function_eV": {"clean": 4.43, "with_it": 2.99}, "d_band_centre_of_the_bonded_atoms_when_clean_eV": 1.96, "moment_of_the_cell_μB": 0.67, "largest_move_of_a_slab_atom_Å": 0.24, "wavenumbers_cm-1": "28 34 36 43 49 55 57 58 69 75 87 91 102 111 116 138 182 194 209 241 243 246 277 295 331 337 377 401 482 505 548 574 580 586 599 604 679 715 731 752 766 771 791 808 818 820 827 829 842 853 873 949 966 980 994 996 997 1025 1036 1043 1045 1052 1060 1086 1086 1100 1107 1119 1159 1230 1244 1314 1332 1339 1340 1351 1357 1377 1389 1396 1398 1412 1413 1415 1421 1433 1435 1437 1445 1454 1552 2894 2916 2942 2958 2970 2980 2990 2995 3031 3081 3101 3112 3118 3118 3123 3130 3132 3137 3145 3172", "structure_Å": "Sc1 0.00 0.00 5.06; C2 2.80 -4.08 3.29; H3 3.60 -3.46 2.86; H4 2.84 -3.98 4.39; H5 2.98 -5.12 3.01; N6 1.54 -3.57 2.76; C7 0.31 -4.07 2.99; C8 0.19 -5.08 4.09; H9 -0.84 -5.43 4.22; H10 0.57 -4.70 5.05; H11 0.81 -5.96 3.82; N12 -0.70 -3.69 2.21; C13 -2.04 -3.81 2.83; H14 -2.72 -3.12 2.30; H15 -2.47 -4.82 2.75; H16 -2.01 -3.50 3.89; C17 -0.05 -0.24 2.70; H18 -0.31 -1.25 2.35; C19 -0.97 0.81 3.02; H20 -2.05 0.76 2.90; C21 -0.23 1.91 3.55; H22 -0.65 2.87 3.84; C23 1.14 1.55 3.55; H24 1.97 2.20 3.84; C25 1.27 0.24 3.03; H26 2.20 -0.31 2.89; C27 -2.19 -0.83 5.76; H28 -2.93 -1.09 5.01; C29 -2.02 0.44 6.36; H30 -2.61 1.33 6.15; C31 -0.92 0.37 7.27; H32 -0.56 1.18 7.90; C33 -0.41 -0.96 7.22; H34 0.40 -1.36 7.83; C35 -1.20 -1.70 6.29; H36 -1.08 -2.76 6.05; H37 1.62 -2.91 1.98; Al(s) -0.62 -2.97 0.24; Sc(s) -0.05 -0.10 -0.01"}}, "notes": ["Sc(Me-amd)Cp2* is taken as it lands from the gas, with no full bond from its Sc to the slab. A form with one may be much lower, and may be the one in which it lands on another face.", "Whatever has over nine atoms other than H is in a wider cell than the rest. Each energy is taken against its own cell's clean slab."], "run_times": ["a search for a fragment's poses with the learned potential PET-MAD (148 atoms): 2,035 s on 16 vCPUs (AMD EPYC).", "a search for a step's saddles with the learned potential PET-MAD (149 atoms): 6,716 s on 16 vCPUs (Intel Xeon).", "rev-vdW-DF2 search for a saddle and its ends in our DFT code, with the learned potential PET-MAD choosing the steps (149 atoms): 9,624 s on 16 vCPUs (AMD EPYC).", "rev-vdW-DF2 relaxation of a slab in our DFT code (112 atoms): 53 s on 16 vCPUs (AMD EPYC).", "rev-vdW-DF2 single point on a slab in our DFT code, with a search for lower electronic states, 3 runs (112 to 149 atoms): 47 to 506 s each on 16 vCPUs (AMD EPYC).", "r²SCAN+rVV10 single point on a slab in our DFT code, with a search for lower electronic states, 2 runs (112 to 149 atoms): 153 to 334 s each on 16 vCPUs (AMD EPYC).", "optB88-vdW single point on a slab in our DFT code, with a search for lower electronic states, 2 runs (112 to 149 atoms): 37 to 321 s each on 16 vCPUs (AMD EPYC).", "RPBE single point on a slab in our DFT code, with a search for lower electronic states, 2 runs (112 to 149 atoms): 37 to 337 s each on 16 vCPUs (AMD EPYC, Intel Xeon).", "searches for saddles and their ends with a learned potential, and not DFT (149 atoms): 23 s on one shared H100.", "rev-vdW-DF2 relaxation of a held top in our DFT code, with the learned potential PET-MAD choosing the steps (149 atoms): 245 s on 16 vCPUs (AMD EPYC).", "rev-vdW-DF2 force constants of an adsorbate by finite differences in our DFT code, 7 runs (149 atoms): 1,278 to 3,294 s each on 16 vCPUs (AMD EPYC, Intel Xeon)."]}